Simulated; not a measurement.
{"formula": "Sc4Ta2In3N3", "space_group": "C2/c", "property": "Bader charges", "method": {"name": "r²SCAN, with Bader's analysis of the density", "program": "our DFT code", "known_error": "In our tests on over 100 crystals, our DFT code's and VASP's mean charges of an element differed by 0.01 e in the median, and by about 0.3 e at most, in perchlorates, where our DFT code's match a calculation with all the electrons."}, "notes": ["A Bader charge is not an oxidation state: in a salt it's usually smaller, and in an alloy it also counts how the atoms share the space.", "Our own script averages the atoms' charges, and gives any maximum of the density on a bond between two like atoms of a non-metal or metalloid to those atoms.", "Electrons between the atoms, as in an electride, count as an atom's unless the density has a maximum there.", "The values leave out spin–orbit coupling."], "values": {"mean_charges_e": {"Sc": 1.57, "Ta": 1.12, "In": -0.9, "N": -1.93}, "mean_basin_volumes_Å3": {"Sc": 10.6, "Ta": 16.8, "In": 27.2, "N": 12.7}}, "structure": {"cell": {"a": 9.705, "b": 5.63, "c": 14.668, "beta": 102.72}, "sites": [["Sc", "8f", 0.1117, 0.0777, 0.0844], ["Sc", "8f", 0.2192, 0.0864, 0.4156], ["Ta", "8f", 0.0597, 0.416, 0.9262], ["In", "4e", 0, 0.895, 0.25], ["In", "8f", 0.1565, 0.426, 0.2491], ["N", "4c", 0.25, 0.25, 0], ["N", "8f", 0.0828, 0.2507, 0.4999]], "relaxed_in": "r²SCAN", "starting_structure": "a calculated one from the Open Quantum Materials Database"}, "ground_state": {"method": "r²SCAN", "program": "our DFT code", "energy_above_hull_meV_per_atom": 72, "magnetic_order": "none"}, "run_times": {"this_property": ["Our DFT code, r²SCAN single point with Bader charges (24 atoms, 243 k-points): 25 s on 16 vCPUs (AMD EPYC)."]}}